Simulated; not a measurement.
{"formula": "V5O12", "space_group": "P1", "property": "refractive index and optical absorption", "method": {"name": "r²SCAN+U by independent particles, moved to HSE06's gap, without excitons, local fields, phonons or spin–orbit coupling", "program": "dft", "known_error": "We have no test on magnets, and in our tests on 54 other crystals with direct gaps over 1.2 eV, it missed the refractive index measured below the gap by 3% on average."}, "notes": ["HSE06 can hold up moments and open a false gap in a compound that is really a metal, as many with one d electron or a mixed valence are.", "The onsets share the error of HSE06's gap. In our tests on seven magnetic oxides of Ti or V, HSE06's gap was 0.9 to 2.2 eV wider than the measured one.", "Coordinates of k are in the reciprocal axes of the conventional cell.", "The remaining notes are on the crystal's structure and ground state.", "r²SCAN+U can choose the wrong magnetic order, or give one to a crystal that really has none.", "A U can give moments to a compound with one d electron that really has none, as it does the metal SrVO₃, and VO₂, whose ions really pair."], "caution": "Some of these results are doubtful; see the notes after them.", "values": {"refractive_index_at_long_wavelengths": 2.52, "electronic_permittivity": 6.35, "refractive_index_at_589_nm": 2.76, "refractive_index_at_589_nm_by_polarisation": {"at 25° from b": 2.65, "at 36° from c": 2.77, "at 24° from a": 2.84}, "birefringence_at_long_wavelengths": 0.175, "birefringence_at_589_nm": 0.196, "abbe_number": null, "onset_of_direct_absorption_at_1_per_μm_eV": 2.33, "onset_above_band_gap_eV": 0.14, "onset_of_direct_absorption_at_10_per_μm_eV": 2.64, "direct_absorption_at_589_nm_per_μm": 0, "efficiency_of_an_ideal_solar_cell_0.5_μm_thick_by_direct_absorption_percent": 14.8}, "structure": {"cell": {"a": 4.881, "b": 5.249, "c": 7.34, "alpha": 97.12, "beta": 90.06, "gamma": 91.31}, "sites": [["V", "1a", 0, 0, 0], ["V", "1a", 0.0229, 0.4287, 0.2923], ["V", "1a", 0.479, 0.9026, 0.7592], ["V", "1a", 0.5374, 0.8991, 0.293], ["V", "1a", 0.9678, 0.4048, 0.7535], ["O", "1a", 0.106, 0.3676, 0.5431], ["O", "1a", 0.1688, 0.7081, 0.8604], ["O", "1a", 0.1849, 0.0233, 0.1988], ["O", "1a", 0.3008, 0.1649, 0.8542], ["O", "1a", 0.3223, 0.5507, 0.2442], ["O", "1a", 0.3928, 0.8805, 0.5426], ["O", "1a", 0.6821, 0.8615, 0.037], ["O", "1a", 0.6824, 0.5531, 0.7288], ["O", "1a", 0.6885, 0.1776, 0.3459], ["O", "1a", 0.8132, 0.0619, 0.7523], ["O", "1a", 0.831, 0.6831, 0.3445], ["O", "1a", 0.9073, 0.3363, 0.046]], "relaxed_in": "r²SCAN+U (U = 1 eV on V)", "starting_structure": "a calculated one from the Alexandria database"}, "ground_state": {"method": "r²SCAN+U", "program": "dft", "energy_above_hull_meV_per_atom": 67, "magnetic_order": "ferromagnetic", "kind_of_order_is_decided_in_this_method": false}, "notes_on_the_results": {"notes": ["Every transition is moved up by 1.19 eV, which makes the least direct gap 2.30 eV, as in HSE06. The band gap in HSE06 is 2.19 eV, and without phonons nothing is absorbed between the two.", "The transition across r²SCAN+U's least direct gap, at the zone-boundary point k = (0.5, 0, 0), is weak: its Kane energy 2|p|²/m is 0.08 eV, as a mean over polarisations. The first transition at that point whose mean Kane energy is 1 eV or more lies 2.67 eV higher.", "Some polarisation reaches 1 per μm at 2.30 eV, and at 2.40 eV all of them do, a spread of 0.10 eV. The first polarisation lies at 26° from c and the last at 6° from b, 79° apart.", "Up to 9 eV, the mean ε₂, smoothed, has peaks of 1.9 at 2.6 eV and 9.5 at 5.3 eV.", "The mean index rises by 0.2002 from 656 to 486 nm, for an Abbe number of 8.8, which doesn't count, since the crystal absorbs at or near those wavelengths.", "Sunlight (AM1.5G) offers 10.8 mA/cm² above the band gap of 2.19 eV, of which a film 500 nm thick on a mirror, with no reflection at its front, absorbs 8.5 by direct transitions. With only the radiative loss of a perfect absorber with that gap, a film's efficiency would be 14.8%. That is as uncertain as the absorption near the edge.", "The shift exceeds the gap that it corrects, so the strength of the absorption near the edge is uncertain. Where that absorption is strong, the index is uncertain too, even at long wavelengths. In a magnet one shift for all transitions is crude, and those within an ion's own shell, which colour many such crystals, are missing.", "The remaining notes are on the crystal's structure and ground state.", "Another structure of this formula, one from the Materials Project in space group P2_1/c, lies 39 meV per atom below the crystal.", "The magnetic order is undecided, since the lowest states are too close to rank with confidence.", "The gap depends on the order: in r²SCAN+U and on the same k-points, another state, with opposed spins and no net moment, has a gap that is 0.10 eV wider."]}, "run_times": {"this_property": ["HSE06 single point with band energies (17 atoms, 48 k-points, bands at 5 k-points, spin-polarised): 1.7 min on 16 vCPUs (AMD EPYC).", "r²SCAN+U single point with independent-particle optics, 2 runs (17 atoms, 240 k-points, spin-polarised): 1.7 min (1 k-point for the optics, 47 empty bands) and 13 min (70 empty bands) on 16 vCPUs (AMD EPYC).", "Together these used 4.4 vCPU-hours."]}}